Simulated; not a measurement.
{"compound": "Zn(ptac)2(CH4O)2", "formula": "C18H28F6O6Zn", "g_per_mol": 519.8, "ligands_with_charges_guessed_from_their_bond_lengths": {"ptac": "CC(C)(C)C(=O)C=C([O-])C(F)(F)F, bound by 2 O", "CH4O": "CO, bound by 1 O"}, "crystal": "The start is a measured structure (at 100 K, Hunter et al., 2009, doi:10.1107/S1600536808037963; COD 2220581). As it's used here, it's in P-1 and is made of molecules, with 1 C18H28F6O6Zn in a primitive cell.", "method": "Plane-wave PAW DFT in VASP 6.6.1, at 520 eV, without spin–orbit coupling. rev-vdW-DF2 relaxed the crystal, with its cell and in its starting symmetry unless a mode at Γ proved clearly unstable, and the free molecule. r²SCAN-D4, r²SCAN+rVV10 and, in all but the dearest crystals, PBE0-D4 are single points on those structures. The compound is taken to stay this crystal and to evaporate whole: melting, other crystal forms, the loss of a ligand and decomposition weren't calculated, so a value doesn't show that it can be sublimed. Each molecule is in a cube that keeps it over 9 Å from its images, with a dipole correction. The crystal's k-mesh is 3×2×2 for its energies, in a primitive cell of 5.4×8.7×12.0 Å. PBE0's exact exchange is cut off at 7 Å in both phases. No larger or smaller molecule was tried in the vapour. Its vibrations weren't calculated, so it has no vapour pressure, and the crystal's stability is untested.", "known_errors": ["In a check against measurements, rev-vdW-DF2 met our marks for enthalpies and temperatures, but missed our mark for changes between like compounds. They're mostly halides, carbonyls, cyclopentadienyls and β-diketonates, with no amide or alkoxide. Some vibrations, single points and gases' shapes were redone after its first scores.", "On 69 measured crystals the enthalpy's mean error was 13% in rev-vdW-DF2, 13% in r²SCAN-D4, 19% in r²SCAN+rVV10 and 11% in PBE0-D4, with biases of +8%, +3%, +17% and +3%. Part of that is the measurements', as two of one compound differ by 13% on average, in the 39 that have several. In rev-vdW-DF2 the change between 92 like pairs was off by 14 kJ/mol (81% of its mean size), with the right sign in 40 of the 53 changes of 10 kJ/mol or more.", "On 29, the kelvins at which a measured pressure is reached were off by 8%, 12%, 8% and 12%, in that order of methods, and the pressures by a mean 1.0, 1.6, 1.0 and 1.7 powers of ten. For the 16 metal-organics, hypothetical packings included, log10 of the calculated pressure over the measured one averaged +1.2, +1.9, +0.1 and +2.4, and 9 M(acac)3's entropies of sublimation were 12 to 20% too high, which r²SCAN+rVV10's high enthalpies offset.", "Hypothetical packings were off by 24% in 25 enthalpies and 15% in 6 temperatures, in rev-vdW-DF2. The worst temperature, ZrBr4's, was off by -44%.", "A second DFT program, our DFT code, repeated 44 early crystals' static energies on the same structures. It differed by a mean 1.5% in r²SCAN+rVV10, but was always lower in rev-vdW-DF2: by 4 to 7% for compounds with carbon, and by up to 18% for halides.", "In small crystals, 680 eV (six tested) or finer grids (five) moved the static energies by 0.6% at most. Another 3 Å on the least vacuum and the mesh's least repeat (eleven) moved them by up to 0.3%, or 2% in SbI3. A larger cell for the vibrations moved six crystals' entropies by up to 1.6%, and their lowest optical modes by up to 7%, but in 39 whose first cell had forces of over 0.04 eV/Å it moved the entropy by up to 6%, and in 17 of those a low mode by 10 to 58%. ", "For a random 30 early molecules of over 35 atoms, a longer search of the gas's shapes, from another seed, gained at most 0.6 kJ/mol (0.3% of the static energy). "], "spin": {"net_unpaired_electrons": "0", "about": "No other spin of the crystal's own molecule was calculated."}, "sublimation": [{"change": "Zn(ptac)2(CH4O)2, crystal → Zn(ptac)2(CH4O)2, gas", "static_energy_kJ_per_mol": {"rev-vdW-DF2": 190.9, "r²SCAN-D4": 178.8, "r²SCAN+rVV10": 207.3, "PBE0-D4": 164.5, "range": "42.8 kJ/mol, 23% of their mean size"}, "enthalpy_at_298_K_kJ_per_mol_guessed_as_2RT_less": {"rev-vdW-DF2": 185.9, "r²SCAN-D4": 173.8, "r²SCAN+rVV10": 202.3, "PBE0-D4": 159.5, "range": "42.8 kJ/mol, 24% of their mean size"}}], "parts_of_the_first_static_energy_kJ_per_mol": {"parting_the_rigid_molecules_in_rev-vdW-DF2": 218.0, "their_relaxing_in_the_gas_in_rev-vdW-DF2": -27.2, "the_D4_term_of_r²SCAN-D4": 87.4, "the_D4_term_of_PBE0-D4": 141.6}, "in_rev-vdW-DF2": {"mean_bonds_Å": {"measured": {"Zn–O": 2.085}, "relaxed_crystal": {"Zn–O": 2.1}, "gas": {"Zn–O": 2.107}}, "crystal": {"density_g_per_cm3": 1.574, "short_contacts_between_molecules_Å": {"O···H": 1.8, "C···H": 2.75, "O···O": 2.79, "Zn···O": 4.09}, "space_group": "P-1", "hall_symbol": "-P 1", "cell_Å_and_degrees": [5.407, 8.72, 11.998, 78.571, 81.406, 88.526], "fractional_sites": "Zn 0.0000 0.0000 0.5000; F 0.4336 0.2137 0.7673; F 0.0720 0.2237 0.8764; F 0.1392 0.3702 0.7033; O 0.1868 0.1047 0.6067; O 0.8354 0.8463 0.6400; O 0.6918 0.1620 0.5197; C 0.9095 0.9926 0.7795; C 0.0857 0.0969 0.7117; C 0.8006 0.8667 0.7430; C 0.1812 0.2255 0.7659; C 0.7320 0.3274 0.5068; C 0.4761 0.8163 0.9243; C 0.8262 0.6282 0.8915; C 0.4797 0.6542 0.7721; C 0.6417 0.7437 0.8326; H 0.8534 0.0069 0.8677; H 0.5155 0.1358 0.5539; H 0.7287 0.3605 0.5911; H 0.5885 0.3933 0.4613; H 0.9168 0.3547 0.4554; H 0.3484 0.9045 0.8855; H 0.5862 0.8702 0.9765; H 0.3612 0.7237 0.9840; H 0.7194 0.5397 0.9586; H 0.9534 0.6878 0.9327; H 0.9380 0.5676 0.8291; H 0.3723 0.5627 0.8361; H 0.5966 0.5977 0.7088; H 0.3479 0.7325 0.7267"}, "gas": {"Zn(ptac)2(CH4O)2": {"search": "The learned potential OrbMol-v2 relaxed 56 shaken starts, with any groups turned, and no other isomer tried. DFT relaxed the shape that it has in the crystal's start, and the potential's lowest. The second ended lower, by 1.2 kJ/mol.", "ligand_atoms_at_bonding_distance": "Zn has 6 O", "dipole_D": 0.51, "structure_Å": "Zn 0.020 0.044 0.056; F 3.102 -3.083 1.569; F 2.110 -3.517 3.478; F 3.197 -1.629 3.215; F -2.943 3.297 -1.505; F -2.069 3.480 -3.511; F -3.250 1.705 -2.990; O 1.423 -0.906 1.187; O -1.385 1.040 -1.037; O -1.450 -0.711 1.242; O 1.482 0.707 -1.210; O 0.002 1.898 1.296; O 0.026 -1.836 -1.189; C -0.118 -2.233 2.493; C 0.142 2.162 -2.534; C 1.128 -1.816 2.030; C -1.092 1.861 -1.971; C -1.353 -1.667 2.078; C 1.376 1.573 -2.133; C 2.382 -2.523 2.584; C -2.336 2.595 -2.508; C 0.291 1.758 2.706; C -0.545 -1.746 -2.513; C -2.538 -3.314 3.660; C -3.504 -2.701 1.426; C -3.421 -0.997 3.278; C 2.884 3.511 -2.601; C 3.862 1.220 -2.304; C 2.527 1.740 -4.364; C -2.689 -2.189 2.631; C 2.665 2.004 -2.851; H -0.130 -3.044 3.214; H 0.158 2.903 -3.329; H -0.925 2.183 1.179; H 0.983 -2.017 -1.260; H 1.321 1.390 2.772; H -0.388 1.030 3.178; H 0.212 2.732 3.211; H -0.051 -0.961 -3.109; H -0.471 -2.714 -3.030; H -1.599 -1.480 -2.375; H -1.966 -2.989 4.544; H -2.046 -4.200 3.231; H -3.536 -3.625 4.007; H -2.998 -3.551 0.940; H -3.636 -1.903 0.682; H -4.496 -3.040 1.764; H -4.414 -1.316 3.632; H -3.551 -0.182 2.552; H -2.860 -0.611 4.145; H 2.067 4.121 -3.014; H 2.960 3.723 -1.524; H 3.823 3.830 -3.080; H 4.780 1.549 -2.814; H 3.983 1.376 -1.223; H 3.742 0.139 -2.468; H 2.344 0.672 -4.563; H 1.708 2.318 -4.815; H 3.462 2.024 -4.872"}}}, "run_times": ["r²SCAN single point on a molecule, to choose its spin, in VASP (59 atoms): 70 s on 16 vCPUs (AMD EPYC).", "rev-vdW-DF2 relaxation of a crystal and its cell in VASP (59 atoms): 565 s on 16 vCPUs (AMD EPYC).", "single points on a crystal, up to r²SCAN+rVV10, in VASP (59 atoms): 460 s on 16 vCPUs (AMD EPYC).", "single points on a crystal, up to PBE0, in VASP (59 atoms): 7,477 s on 16 vCPUs (AMD EPYC).", "rev-vdW-DF2 single point on a molecule in its crystal's shape, in VASP (59 atoms): 191 s on 16 vCPUs (AMD EPYC).", "a search of a molecule's shapes, with the learned potential OrbMol-v2 (59 atoms): 357 s on 8 vCPUs (AMD EPYC).", "rev-vdW-DF2 relaxation of a molecule in VASP, 2 runs (59 atoms): 1,025 to 2,487 s each on 16 vCPUs (AMD EPYC).", "single points on a molecule, up to r²SCAN+rVV10, in VASP (59 atoms): 1,616 s on 16 vCPUs (AMD EPYC).", "single points on a molecule, up to PBE0, in VASP (59 atoms): 847 s on 16 vCPUs (AMD EPYC)."]}